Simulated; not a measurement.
{"formula": "Ba3Zr2Se7", "space_group": "I4/mmm", "property": "surface energy and band edges", "of": {"face": "(1 0 3)", "terminations": ["Se, with Ba at 0.45 Å and ZrSe at 1.37 Å beneath it as cut", "Se, with ZrSe at 1.37 Å beneath it as cut"]}, "method": {"name": "r²SCAN+rVV10 on a slab", "program": "dft"}, "notes": ["The cut isn't flat, but goes round some atoms.", "The cut breaks 17.4 Ba–Se (3.20 to 3.72 Å) and 2.5 Zr–Se (2.61 Å) bonds per nm², for the two new faces together.", "The slab's two sides differ, so its energy and stress are their means, and any pair of numbers is in the order of the terminations.", "The slab is bare and stoichiometric. A learned potential (PET-OMat) chose its cut."], "caution": "Some of these results are doubtful; see the notes after them.", "structure": {"cell": {"a": 5.209, "c": 26.641}, "sites": [["Ba", "2a", 0, 0, 0], ["Ba", "4e", 0, 0, 0.18], ["Zr", "4e", 0, 0, 0.3987], ["Se", "2b", 0, 0, 0.5], ["Se", "4e", 0, 0, 0.3], ["Se", "8g", 0, 0.5, 0.096]], "relaxed_in": "r²SCAN+rVV10", "starting_structure": "a calculated one from the Alexandria database", "slab": {"atoms": 60, "thickness_A": 22.5, "surface_cell": {"a": 5.21, "b": 15.66, "gamma": 99.6}}}, "values": {"mean_surface_energy_J_per_m2": null, "ionisation_energy_eV": null, "electron_affinity_eV": null}, "ground_state": {"method": "r²SCAN+rVV10", "program": "dft", "energy_above_hull_meV_per_atom": 55, "magnetic_order": "none"}, "notes_on_the_results": {"notes": ["As cut, the slab seems to have an electric field inside, from a polar cut or from charge that passes between its sides, and it wasn't relaxed. Another termination of this face needn't have one. Such a field tilts a slab's levels, and makes its energy depend on its thickness. So its figures are unreliable, and none is given as a value.", "The remaining notes are on the crystal's structure and ground state.", "In r²SCAN+rVV10, a gap as narrow as this crystal's is often half the real one, or less."], "on_the_method": {"known_error": "None applies, since it gives no value."}}, "run_times": {"this_property": ["The learned potential PET-OMat, first guess at the structure, which DFT may not use (12 atoms): 7 s on 4 vCPUs (AMD EPYC).", "The learned potential PET-OMat, screening and relaxations of candidate slabs, 3 runs (at most 128 atoms): from 83 s (1 face) to 7.3 min (14 faces) on 16 vCPUs, summing to 11 min.", "r²SCAN+rVV10 relaxation in a fixed cell, 6 runs (cell with vacuum): from 8 s (12 atoms, 25 k-points, 5 steps) to 13 min (120 atoms, 6 k-points, 11 steps) on 16 vCPUs (Intel Xeon), summing to 21 min.", "r²SCAN+rVV10 single point, 4 runs (12 atoms): from 12 s (16 k-points, cell with vacuum) to 37 s (96 k-points) on 4 vCPUs (Intel Xeon), summing to 93 s.", "r²SCAN+rVV10 single point, 14 runs: from 15 s (24 atoms, 36 k-points, cell with vacuum) to 21 min (120 atoms, 24 k-points, cell with vacuum) on 16 vCPUs (Intel Xeon), summing to 48 min.", "r²SCAN+rVV10 single point with band energies, 3 runs (cell with vacuum): from 35 s (24 atoms, 36 k-points, bands at 17 k-points) to 18 min (120 atoms, 6 k-points, bands at 14 k-points) on 16 vCPUs (Intel Xeon), summing to 24 min.", "r²SCAN+rVV10 single point with band energies, 2 runs (12 atoms, bands at 1 k-point): 11 s (49 k-points) and 13 s (64 k-points) on 4 vCPUs (Intel Xeon).", "HSE06 single point with band energies (12 atoms, 49 k-points, bands at 3 k-points): 33 s on 16 vCPUs (Intel Xeon).", "HSE06 single point, 2 runs (cell with vacuum): 16 s (12 atoms, 16 k-points) and 4.4 min (48 atoms, 4 k-points) on 16 vCPUs (Intel Xeon).", "Together these used 29 vCPU-hours.", "These runs were for 4 cuts of its faces together."]}}